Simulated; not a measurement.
{"formula": "BaMnB2O5", "space_group": "P2_1/c", "property": "electronic permittivity and Born charges", "method": {"name": "HSE06 perturbation theory, with the ions held, on the structure from r²SCAN+U (U = 1.7 eV on Mn), in its magnetic order", "program": "dft", "known_error": "In our tests of HSE06 on 15 magnetic insulators, beside four in which it gave no value or didn't finish, the electronic permittivity was typically 6% from the measured one, and no crystal's mean error was much over 10%, except in two compounds of Eu, whose values were 20 and 51% too high."}, "notes": ["The indices and the reflectance, at normal incidence, hold well below the gap and above the vibrations, and the polarisability is by Clausius and Mossotti's relation. A single permittivity is a mean over directions, and the single index and the reflectance follow from the mean electronic permittivity. The principal indices are listed lowest first, and the birefringence is their spread.", "Tensors have x along a and y in the plane of a and b, and a Born tensor is that of the atom at its site's listed position, with a row for each direction of the field. An element's sites are numbered in the structure's order.", "The structure's stability wasn't tested in HSE06.", "The remaining notes are on the crystal's structure and ground state.", "In our tests on oxides of divalent Mn or Ni, the gap in r²SCAN with a U was mostly too narrow, by up to 1.8 eV.", "r²SCAN+U can choose the wrong magnetic order, or give one to a crystal that really has none."], "structure": {"cell": {"a": 8.294, "b": 8.668, "c": 6.524, "beta": 92.74}, "sites": [["Ba", "4e", 0.1493, 0.0804, 0.224], ["Mn", "4e", 0.4681, 0.6882, 0.4702], ["B", "4e", 0.1792, 0.7171, 0.146], ["B", "4e", 0.2955, 0.0509, 0.6985], ["O", "4e", 0.0455, 0.7019, 0.594], ["O", "4e", 0.1737, 0.5538, 0.1233], ["O", "4e", 0.3232, 0.7183, 0.7188], ["O", "4e", 0.3305, 0.1693, 0.5724], ["O", "4e", 0.3608, 0.0299, 0.8906]], "relaxed_in": "r²SCAN+U (U = 1.7 eV on Mn)", "starting_structure": "a calculated one from the Materials Cloud three-dimensional crystals database, as copied in the data set Massive Atomic Diversity"}, "values": {"electronic_permittivity": 2.91, "refractive_index": 1.7, "principal_refractive_indices": [1.674, 1.719, 1.721], "birefringence": 0.047, "reflectance_below_the_gap": 0.068, "electronic_polarisability_Å3_per_formula_unit": 10.9, "electronic_permittivity_tensor": [[2.9, 0, 0.08], [0, 2.95, 0], [0.08, 0, 2.87]], "born_charges_e": [{"site": "Ba", "mean": 2.68, "tensor": [[2.59, -0.19, 0], [-0.05, 2.77, 0.01], [-0.03, 0.09, 2.69]]}, {"site": "Mn", "mean": 2.2, "tensor": [[2.36, 0.1, 0.15], [0.16, 2.14, -0.22], [0.17, -0.31, 2.09]]}, {"site": "B1", "mean": 2.07, "tensor": [[2.61, -0.18, 0.59], [-0.21, 2.66, 0.11], [0.55, 0.01, 0.95]]}, {"site": "B2", "mean": 2.13, "tensor": [[1.44, 0.79, 0.61], [0.92, 2.32, -0.61], [0.61, -0.6, 2.62]]}, {"site": "O1", "mean": -1.88, "tensor": [[-2.23, -0.34, -0.37], [-0.33, -2.01, -0.26], [-0.33, -0.24, -1.41]]}, {"site": "O2", "mean": -1.76, "tensor": [[-1.54, 0.55, -0.24], [0.66, -2.55, -0.08], [-0.25, 0.04, -1.19]]}, {"site": "O3", "mean": -1.79, "tensor": [[-2.22, 0.16, -0.26], [0.22, -1.47, -0.1], [-0.21, -0.09, -1.67]]}, {"site": "O4", "mean": -1.85, "tensor": [[-1.56, -0.46, -0.01], [-0.5, -2.17, 0.51], [0.02, 0.51, -1.84]]}, {"site": "O5", "mean": -1.8, "tensor": [[-1.46, -0.01, -0.48], [-0.02, -1.7, 0.13], [-0.53, 0.1, -2.24]]}]}, "ground_state": {"method": "r²SCAN+U", "program": "dft", "energy_above_hull_meV_per_atom": 0, "magnetic_order": "antiferromagnetic"}, "run_times": {"this_property": ["HSE06 single point (36 atoms, 8 k-points, spin-polarised): 78 s on 16 vCPUs (AMD EPYC).", "HSE06 DFPT permittivity and Born charges with their ground state (36 atoms, 8 k-points, spin-polarised): 19 min on 32 vCPUs (AMD EPYC).", "Together these used 11 vCPU-hours."]}}